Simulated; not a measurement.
{"formula": "Ga6(BO3)5F3", "space_group": "P6_3/m", "property": "spin–orbit splittings at the band edges", "method": {"name": "r²SCAN with spin–orbit coupling", "program": "dft", "known_error": "In our tests on 11 semiconductors with no atom heavier than tellurium, r²SCAN's split-off energies were typically 5% under the measured ones (in Carrier and Wei, arXiv:cond-mat/0403409), while its gaps are usually too narrow, and its spin splittings have had only one test against measurement (Sakano et al., arXiv:1205.3005)."}, "notes": ["The bands, and so the gap, were made self-consistent with spin–orbit coupling, with no atom moved.", "The crystal has an inversion, which with time reversal keeps every level twofold, so no band's spins are split.", "Coordinates of k are in the reciprocal axes of the conventional cell.", "The remaining notes are on the crystal's structure and ground state.", "The gap in r²SCAN is typically 20 to 30% too narrow, by our tests."], "values": {"r²SCAN_gap_without_the_coupling_eV": 5.4, "r²SCAN_gap_with_the_coupling_eV": 5.4, "valence_top_at": "near k = (0.08, 0.33, 0)", "conduction_bottom_at": "Γ", "valence_spin_splitting_meV": 0, "valence_spin_splitting_coefficient_α_eV_Å": 0, "conduction_spin_splitting_meV": 0, "conduction_spin_splitting_coefficient_α_eV_Å": 0}, "structure": {"cell": {"a": 8.759, "c": 8.458}, "sites": [["Ga", "12i", 0.0133, 0.3493, 0.074], ["B", "4f", "1/3", "2/3", 0.5513], ["B", "6h", 0.2333, 0.2295, 0.25], ["O", "6h", 0.3049, 0.1214, 0.25], ["O", "12i", 0.085, 0.8054, 0.1067], ["O", "12i", 0.1538, 0.5635, 0.5529], ["F", "6h", 0.1133, 0.5052, 0.25]], "relaxed_in": "r²SCAN", "starting_structure": "a guess, made by putting other elements into another crystal's structure, and relaxing or resizing it with learned potentials"}, "ground_state": {"method": "r²SCAN", "program": "dft", "energy_above_hull_meV_per_atom": 0, "magnetic_order": "none"}, "notes_on_the_results": {"notes": ["Without the coupling, neither edge is a threefold level that lies clear of the other bands, so no split-off energy is given."]}, "run_times": {"this_property": ["r²SCAN+SOC single point with band energies (58 atoms, 3×3×3 k-mesh, with a search for the band edges over many further k-points): 29 s on 16 vCPUs (AMD EPYC)."]}}